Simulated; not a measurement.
{"formula": "TlIn2Ga3I6", "space_group": "C2/m", "property": "electric field gradients and quadrupole couplings", "method": {"name": "r²SCAN+rVV10", "program": "dft", "known_error": "In our tests on 74 crystals, 83 quadrupole couplings of various elements lay typically 10% from the measured ones, and within 25% four times in five, though small ones can be far off."}, "notes": ["The gradients are for atoms at rest. Vzz is the tensor's principal value of largest size. A coupling is the size of eQVzz/h, for the isotope's tabulated quadrupole moment Q (Stone, IAEA, INDC(NDS)-0833, 2021). A site's number counts its element's sites in the structure's order.", "Spin–orbit coupling is left out, which can move the gradients at and beside Tl, In and I. In our tests it moved some heavy elements' by next to nothing, and Bi's in Bi₂Se₃ by over half.", "We haven't compared a gradient at Tl with measurement, so the known error doesn't cover it.", "The remaining notes are on the crystal's structure and ground state.", "Without spin–orbit coupling, the gap in r²SCAN+rVV10 of a halide of Tl or Pb is typically about 10% too narrow."], "values": {"sites": {"Tl": {"Vzz_1e21_V_per_m2": -2.23, "asymmetry": 0.09}, "In": {"Vzz_1e21_V_per_m2": -0.84, "asymmetry": 0.03, "isotope": "115In", "quadrupole_coupling_size_MHz": 15.7, "highest_NQR_line_MHz": 2.61}, "Ga1": {"Vzz_1e21_V_per_m2": 0.25, "asymmetry": 0.03, "isotope": "69Ga", "quadrupole_coupling_size_MHz": 1.05, "highest_NQR_line_MHz": 0.525}, "Ga2": {"Vzz_1e21_V_per_m2": 0.26, "asymmetry": 0.04, "isotope": "69Ga", "quadrupole_coupling_size_MHz": 1.09, "highest_NQR_line_MHz": 0.543}, "I1": {"Vzz_1e21_V_per_m2": 0.56, "asymmetry": 0.2, "Vzz_axis": "at 48° to its shortest bond (to Ga)", "isotope": "127I", "quadrupole_coupling_size_MHz": 9.27, "highest_NQR_line_MHz": 2.76}, "I2": {"Vzz_1e21_V_per_m2": -1.18, "asymmetry": 0.36, "Vzz_axis": "along its bonds to Ga and Tl", "isotope": "127I", "quadrupole_coupling_size_MHz": 19.6, "highest_NQR_line_MHz": 5.75}, "I3": {"Vzz_1e21_V_per_m2": 1.15, "asymmetry": 0.1, "Vzz_axis": "along a (towards a neighbouring In)", "isotope": "127I", "quadrupole_coupling_size_MHz": 19.2, "highest_NQR_line_MHz": 5.74}}}, "structure": {"cell": {"a": 20.743, "b": 4.707, "c": 9.534, "beta": 104.41}, "sites": [["Tl", "2a", 0, 0, 0], ["In", "4i", 0.3331, 0, 0.6674], ["Ga", "2c", 0, 0, 0.5], ["Ga", "4i", 0.3339, 0, 0.1677], ["I", "4i", 0.1629, 0, 0.5924], ["I", "4i", 0.1714, 0, 0.0738], ["I", "4i", 0.4964, 0, 0.2622]], "relaxed_in": "r²SCAN+rVV10", "starting_structure": "a calculated one from the Alexandria database"}, "ground_state": {"method": "r²SCAN+rVV10", "program": "dft", "energy_above_hull_meV_per_atom": 109, "magnetic_order": "none"}, "notes_on_the_results": {"notes": ["By Löwdin's projections, I1's p orbital along the axis of Vzz holds 1.71 electrons, and the two across it 1.72 each on average; I2's p orbital along the axis of Vzz holds 1.72 electrons, and the two across it 1.71 each on average; I3's p orbital along the axis of Vzz holds 1.71 electrons, and the two across it 1.72 each on average. These counts move charge from anions to cations, so they compare only between sites with like neighbours, and to about 0.03 electron. In our tests an imbalance of under 0.2 electron followed the gradient poorly."]}, "run_times": {"this_property": ["r²SCAN+rVV10 single point with electric field gradients (12 atoms, 96 k-points): 24 s on 16 vCPUs (Intel Xeon).", "r²SCAN+rVV10 single point (12 atoms, 96 k-points): 29 s on 16 vCPUs (Intel Xeon).", "Together these used 14 vCPU-minutes."]}}